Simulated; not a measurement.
{"formula": "SrY5Te6", "space_group": "C2/m", "property": "relaxed structure and formation energy", "method": {"name": "r²SCAN+rVV10", "program": "dft"}, "notes": ["A learned potential took the relaxation's first steps, and DFT finished it. No distortion of lower symmetry was looked for, except any that an order of spins or orbitals brings, so the crystal may be unstable against one.", "The values with spin–orbit coupling rest on a further run, with no atom moved. All the others leave it out.", "The hull is built from a list of measured and predicted phases of these elements, in the same method. Most of those were relaxed by a learned potential and then loosely by DFT, which in a few left the potential's cell as it was.", "In our tests the cohesive energies of 22 transition metals missed by 0.4 eV per atom on average, and a compound carries its elements' errors in proportion.", "The states at the Fermi level are averaged over about 0.1 eV.", "A label such as Y1 counts that element's sites, in the structure's order.", "The formation energy is relative to fcc Sr (ferromagnetic in r²SCAN+rVV10, unlike the real metal; the moments lower that metal by about 8 meV per Sr atom), hcp Y (ferromagnetic in r²SCAN+rVV10, unlike the real metal; the moments lower that metal by about 40 meV per Y atom) and trigonal Te.", "Our list of phases has no other structure of this formula, so none was compared."], "values": {"formation_energy_eV_per_atom": -1.608, "energy_above_hull_meV_per_atom": 47, "cohesive_energy_eV_per_atom": 4.83, "band_gap_eV": 0.0, "states_at_fermi_level_per_eV_per_atom": 0.47, "unenhanced_sommerfeld_coefficient_mJ_per_K2_per_mol_of_atoms": 1.1, "density_g_per_cm3": 6.0, "volume_Å3_per_atom": 29.91, "magnetic_order": "none", "formation_energy_with_spin_orbit_eV_per_atom": -1.598, "band_gap_with_spin_orbit_eV": 0.0, "states_at_fermi_level_with_spin_orbit_per_eV_per_atom": 0.46, "dimensions_of_bonding": 3, "is_polar": false, "nearest_neighbours_Å": {"Y–Te": 3.05, "Sr–Te": 3.16}, "neighbours": {"Sr": "6 Te (2 at 3.16 and 4 at 3.20 Å) [SrTe₆ octahedron]", "Y1": "6 Te (2 at 3.05 and 4 at 3.10 Å) [YTe₆ octahedron, angles 86 to 94°]", "Y2": "6 Te (2 at 3.07 and 4 at 3.11 Å) [YTe₆ octahedron]", "Y3": "6 Te (2 at 3.06, 2 at 3.09 and 2 at 3.11 Å) [YTe₆ octahedron, angles 87 to 94°]", "Te1": "5 Y (1 at 3.05, 2 at 3.06 and 2 at 3.07 Å) and 1 Sr at 3.16 Å", "Te2": "5 Y (1 at 3.09, 1 at 3.10 and 3 at 3.11 Å) and 1 Sr at 3.20 Å"}, "lowest_mixture_of_other_formulas": [{"formula": "YTe", "space_group": "P6_3/mmc", "share_of_atoms": 0.833, "formation_energy_eV_per_atom": -1.578, "structure_is_by_analogy": true}, {"formula": "SrTe", "space_group": "Fm-3m", "share_of_atoms": 0.167, "formation_energy_eV_per_atom": -2.04, "structure_is_from": "the Materials Project"}], "energy_above_that_mixture_meV_per_atom": 47}, "structure": {"cell": {"a": 7.596, "b": 13.184, "c": 7.607, "beta": 109.57}, "sites": [["Sr", "2a", 0, 0, 0], ["Y", "2d", 0, 0.5, 0.5], ["Y", "4g", 0, 0.3334, 0], ["Y", "4h", 0, 0.1577, 0.5], ["Te", "4i", 0.2602, 0, 0.751], ["Te", "8j", 0.2423, 0.328, 0.7416]], "relaxed_in": "r²SCAN+rVV10", "before_relaxation": {"source": "a calculated one from the Alexandria database", "space_group": "C2/m", "cell": {"a": 7.624, "b": 13.225, "c": 7.686, "beta": 109.36}, "sites": [["Sr", "2a", 0, 0, 0], ["Y", "2d", 0, 0.5, 0.5], ["Y", "4g", 0, 0.3326, 0], ["Y", "4h", 0, 0.1567, 0.5], ["Te", "4i", 0.2613, 0, 0.7522], ["Te", "8j", 0.2416, 0.3278, 0.7408]]}}, "notes_on_the_results": {"notes": ["Through its 6 Te, Sr shares edges with 12 Y, and corners with 6 Y. Through their 6 Te, Y1 and Y3 each share edges with 2 Sr and 10 Y, and corners with 2 Sr and 4 Y (Y–Te–Y 175 to 176°). Through its 6 Te, Y2 shares edges with 3 Sr and 9 Y, and corners with 6 Y (Y–Te–Y 175 to 176°).", "The YTe in the mixture lies 35 meV per atom below a measured form, which is in space group Fm-3m (COD 9008769).", "No lower state came from starting with parallel or opposed spins."], "on_the_method": {"known_error": "On compounds with a large volume per atom in our tests, it missed measured formation enthalpies by 0.06 eV per atom and volumes by 1.7% on average. Its competing phases and elements may have used any of our builds. Put on one zero, their energies agreed within 0.13 meV per atom in nine of ten, but about one magnetic run in fifty ended in another state."}}, "run_times": {"relaxation_and_ground_state": ["The learned potential PET-MAD, first guess at the structure, which DFT may not use (12 atoms): 15 s on 4 vCPUs (AMD EPYC).", "r²SCAN+rVV10 single point (12 atoms, 3×3×3 k-mesh, spin-polarised): 25 s on 4 vCPUs (AMD EPYC).", "r²SCAN+rVV10 single point, 10 runs (12 atoms): from 7 s (96 k-points, light settings) to 15 s (96 k-points, spin-polarised, light settings) on 16 vCPUs (AMD EPYC), summing to 2.0 min.", "r²SCAN+rVV10 relaxation (12 atoms, 5×5×5 k-mesh, 4 steps): 15 s on 16 vCPUs (AMD EPYC).", "r²SCAN+rVV10 single point with band energies (12 atoms, 135 k-points, bands at 189 k-points): 16 s on 16 vCPUs (AMD EPYC).", "r²SCAN+rVV10 single point with density of states (12 atoms, 4×4×4 k-mesh, 8×8×8 k-mesh for the density of states): 12 s on 16 vCPUs (AMD EPYC).", "r²SCAN+rVV10+SOC single point with density of states (12 atoms, 4×4×4 k-mesh, 8×8×8 k-mesh for the density of states): 69 s on 16 vCPUs (AMD EPYC).", "Together these used 65 vCPU-minutes."]}}